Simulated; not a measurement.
{"formula": "SrTb2Fe2O7", "space_group": "P4_2/mnm", "property": "Bader charges", "method": {"name": "r²SCAN+U (U = 2.5 eV on Fe), with Bader's analysis of the density", "program": "our DFT code", "known_error": "In our tests on ten compounds of lanthanides with 4f in the core, our DFT code's charge on the lanthanide was 0.03 to 0.08 e higher than VASP's, and no other element's differed by more."}, "notes": ["A Bader charge is not an oxidation state: in a salt it's usually smaller, and in an alloy it also counts how the atoms share the space.", "Our own script averages the atoms' charges, and gives any maximum of the density on a bond between two like atoms of a non-metal or metalloid to those atoms.", "The remaining notes are on the crystal's structure and ground state.", "Tb is calculated as trivalent, with its 4f electrons held in the core, so their moment and levels are left out. Its PAW file is pslibrary's, regenerated with an added f projector that was set by agreement with VASP.", "Tb's filled 4f level can really lie above the anions' bands, and narrow the gap greatly.", "In our tests on oxides, the gap in r²SCAN with a U missed measured ones by 0.5 eV on average, and was about as often too wide as too narrow.", "r²SCAN+U can choose the wrong magnetic order, or give one to a crystal that really has none."], "values": {"mean_charges_e": {"Sr": 1.62, "Tb": 2.17, "Fe": 1.87, "O": -1.39}, "mean_basin_volumes_Å3": {"Sr": 16.0, "Tb": 13.8, "Fe": 7.3, "O": 12.8}}, "structure": {"cell": {"a": 5.514, "c": 19.5}, "sites": [["Sr", "4f", 0.2396, 0.2396, 0], ["Tb", "8j", 0.2235, 0.2235, 0.183], ["Fe", "8j", 0.2411, 0.2411, 0.4006], ["O", "4e", 0, 0, 0.091], ["O", "4e", 0, 0, 0.3713], ["O", "4g", 0.2918, 0.7082, 0], ["O", "8h", 0, 0.5, 0.1105], ["O", "8j", 0.3118, 0.3118, 0.2899]], "relaxed_in": "r²SCAN+U (U = 2.5 eV on Fe)", "starting_structure": "a calculated one from the Materials Project"}, "ground_state": {"method": "r²SCAN+U", "program": "our DFT code", "energy_above_hull_meV_per_atom": 0, "magnetic_order_without_4f_moments": "antiferromagnetic"}, "run_times": {"this_property": ["Our DFT code, r²SCAN+U single point with Bader charges (48 atoms, 64 k-points, spin-polarised): 2.3 min on 16 vCPUs (AMD EPYC)."]}}